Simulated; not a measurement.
{"formula": "Zr6CoGa2", "space_group": "P-62m", "property": "surface energy and work function", "of": {"face": "(1 0 -1 0)", "termination": "Zr, with Ga at 0.48 Å beneath it as cut"}, "method": {"name": "r²SCAN on a slab", "program": "dft", "known_error": "In our r²SCAN tests on four faces of Fe and Ni, work functions were 0.25 to 1.0 eV too low, and Fe's mean surface energy matched measurement; other magnets' are untested."}, "notes": ["The slab was started in the crystal's magnetic order, and no other was tried at the face.", "The surface stress is rough: in our test on one face of a metal, it went from 0.8 to 1.9 N/m with the mesh and the thickness.", "The cut breaks 22.8 Zr–Ga (2.91 to 3.00 Å) and 15.2 Zr–Zr (3.20 Å) bonds per nm², for the two new faces together.", "The slab is bare and stoichiometric. A learned potential (PET-OMat) chose its cut and starting positions, from which r²SCAN relaxed it. A reconstruction may have been missed, and no other thickness was tried.", "The remaining notes are on the crystal's structure and ground state.", "r²SCAN puts the magnetic metals Cr, Fe and Co too low in energy beside many of their compounds, so one that has been made can seem unstable, most of all where that element is among its competing phases."], "caution": "The crystal's structure or ground state is in some doubt; see the notes after the results.", "structure": {"cell": {"a": 7.83, "c": 3.362}, "sites": [["Zr", "3f", 0.4049, 0, 0], ["Zr", "3g", 0.7523, 0, 0.5], ["Co", "1a", 0, 0, 0], ["Ga", "2d", "1/3", "2/3", 0.5]], "relaxed_in": "r²SCAN", "starting_structure": "a calculated one from the Materials Project", "slab": {"atoms": 18, "thickness_A": 13.6, "surface_cell": {"a": 3.36, "b": 7.83, "gamma": 90.0}}}, "values": {"surface_energy_J_per_m2": 1.76, "work_function_eV": 3.74, "tensile_surface_stress_averaged_over_directions_N_per_m": 1.4, "outer_atoms_move_out_from_slab_middle_A": {"Zr": -0.12}}, "ground_state": {"method": "r²SCAN", "program": "dft", "energy_above_hull_meV_per_atom": 11, "magnetic_order": "ferromagnetic", "kind_of_order_is_decided_in_this_method": false}, "notes_on_the_results": {"notes": ["The remaining notes are on the crystal's structure and ground state.", "The magnetic order is undecided, since the lowest states are too close to rank with confidence. DFT often gives a metal weak moments that the real one lacks, so this one's may not be real."]}, "run_times": {"this_property": ["The learned potential PET-OMat, first guess at the structure, which DFT may not use (9 atoms): 8 s on 4 vCPUs (AMD EPYC).", "The learned potential PET-OMat, screening and relaxations of candidate slabs, 3 runs (at most 96 atoms): from 27 s (1 face) to 2.5 min (8 faces) on 16 vCPUs, summing to 3.6 min.", "r²SCAN relaxation in a fixed cell, 3 runs (spin-polarised, cell with vacuum): from 95 s (18 atoms, 55 k-points, 5 steps) to 3.1 min (36 atoms, 25 k-points, 6 steps) on 16 vCPUs (AMD EPYC), summing to 6.6 min.", "r²SCAN single point, 6 runs (spin-polarised): from 40 s (9 atoms, 980 k-points) to 3.4 min (27 atoms, 68 k-points, cell with vacuum) on 16 vCPUs (AMD EPYC), summing to 14 min.", "Together these used 6.3 vCPU-hours.", "These runs were for 3 cuts of its faces together."]}}